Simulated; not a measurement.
{"formula": "Ba3Sr9Al4O16F4", "space_group": "P422", "property": "lattice thermal conductivity", "of": {"temperature_K": 300}, "method": {"name": "the phonons' Boltzmann equation with three-phonon, four-phonon and isotope scattering, and wave-like tunnelling between branches, on forces from r²SCAN", "program": "The DFT code, phono3py 4.13 and FourPhonon 1.3, with our own scripts for the force constants", "known_error": "In our test of r²SCAN near 300 K on 44 crystals that are bonded in three dimensions, it lay typically 13% above single crystals' measured values and 50% above polycrystals', and one in ten was off by a factor of 2."}, "notes": ["Ba and Sr are ordered here on sites with like surroundings, over which a real sample may mix them at random. The conductivity is the ordered model's. Scattering by disorder is left out, so the disordered alloy's may be several times lower, above all where it mixes unlike masses.", "The conductivity is a mean over directions, for the perfect lattice as it is at 0 K, whether or not that survives to this temperature.", "The force constants were fitted to the forces in 40 randomly displaced supercells, with Born charges found by perturbation theory with r²SCAN.", "The strongest bonds set the cubic forces' share, which says little of a loosely held atom.", "The carriers' medians are weighted by the heat that each mode carries, and that of the free path needn't be the product of the other two. These medians follow whichever modes still carry the heat, so more scattering can raise them.", "Branches are counted from the lowest at each wavevector.", "The phonons' mesh has 147 wavevectors, and a listed mode's share of the heat is that of all its equivalent wavevectors together. The modes nearest Γ also stand for the longer waves that the mesh misses, so their shares, and those of the lowest frequencies, depend on the mesh.", "Tunnelling between branches is in the conductivity, and is left out of the shares of the heat and of the medians.", "An element's sites are numbered in the order in which the structure lists them.", "Wavevectors q are in the reciprocal axes of the conventional cell.", "The remaining notes are on the crystal's structure and ground state.", "The gap in r²SCAN is typically 20 to 30% too narrow, by our tests."], "values": {"conductivity_W_per_m_K": 2.0, "conductivity_by_axis_W_per_m_K": {"a": 2.1, "b": 2.1, "c": 1.9}, "isotopically_pure_conductivity_W_per_m_K": 2.0, "conductivity_in_100_nm_grains_W_per_m_K": 1.7, "conductivity_by_axis_within_one_100_nm_grain_W_per_m_K": {"a": 1.8, "b": 1.8, "c": 1.6}, "frequency_below_which_heat_is_carried_in_100_nm_grains_cm-1": {"50%": 80, "90%": 379}, "percent_of_heat_by_the_lowest_three_branches_in_100_nm_grains": 47, "lattice_thermal_diffusivity_mm2_per_s": 0.87, "isochoric_heat_capacity_MJ_per_m3_K": 2.33, "heat_carriers": {"median_free_path_nm": 15, "median_speed_km_per_s": 2.9, "median_lifetime_ps": 5.0, "percent_of_heat_capacity_that_carries_half_the_heat": 0.59}, "frequency_below_which_heat_is_carried_cm-1": {"50%": 58, "90%": 355}, "percent_of_heat_by_frequency_cm-1": {"0 to 50": 42, "50 to 100": 21, "100 to 150": 9, "150 to 200": 5, "200 to 250": 4, "250 to 300": 3, "300 to 350": 4, "350 to 400": 4, "400 to 450": 3, "over 450": 4}, "percent_of_heat_by_branch": {"1": 22, "2": 18, "3": 16, "4": 1, "5": 2, "6": 1, "7 to 108": 40}, "modes_that_carry_the_most_heat": [{"branch": 3, "at": "q = (1/7, 0, 0)", "equivalent_wavevectors": 4, "frequency_cm-1": 38, "speed_km_per_s": 5.4, "lifetime_ps": 12, "percent_of_heat": 7.3}, {"branch": 1, "at": "q = (1/7, 0, 0)", "equivalent_wavevectors": 4, "frequency_cm-1": 23, "speed_km_per_s": 3.2, "lifetime_ps": 30, "percent_of_heat": 6.5}, {"branch": 2, "at": "q = (1/7, 0, 0)", "equivalent_wavevectors": 4, "frequency_cm-1": 25, "speed_km_per_s": 3.5, "lifetime_ps": 18, "percent_of_heat": 4.5}, {"branch": 1, "at": "q = (1/7, 0, 1/3)", "equivalent_wavevectors": 8, "frequency_cm-1": 40, "speed_km_per_s": 3.0, "lifetime_ps": 9.4, "percent_of_heat": 4.4}, {"branch": 3, "at": "q = (0, 0, 1/3)", "equivalent_wavevectors": 2, "frequency_cm-1": 60, "speed_km_per_s": 5.6, "lifetime_ps": 7.9, "percent_of_heat": 4.2}, {"branch": 2, "at": "q = (1/7, 0, 1/3)", "equivalent_wavevectors": 8, "frequency_cm-1": 41, "speed_km_per_s": 3.1, "lifetime_ps": 8.2, "percent_of_heat": 4.1}, {"branch": 3, "at": "q = (1/7, 1/7, 0)", "equivalent_wavevectors": 4, "frequency_cm-1": 54, "speed_km_per_s": 5.2, "lifetime_ps": 7.6, "percent_of_heat": 3.9}, {"branch": 1, "at": "q = (1/7, 1/7, 1/3)", "equivalent_wavevectors": 8, "frequency_cm-1": 45, "speed_km_per_s": 2.9, "lifetime_ps": 5.9, "percent_of_heat": 2.1}], "heat_capacity_weighted_anharmonic_linewidth_percent_of_frequency": 3.1, "cubic_forces_at_classical_thermal_displacements_percent_of_harmonic": 15, "four_phonon_percent_of_heat_carrying_phonons_scattering": 13, "tunnelling_percent_of_conductivity": 24}, "structure": {"cell": {"a": 6.868, "c": 11.187}, "sites": [["Ba", "1a", 0, 0, 0], ["Ba", "1b", 0, 0, 0.5], ["Ba", "1c", 0.5, 0.5, 0], ["Sr", "1d", 0.5, 0.5, 0.5], ["Sr", "8p", 0.1694, 0.3322, 0.2512], ["Al", "2e", 0.5, 0, 0], ["Al", "2f", 0.5, 0, 0.5], ["O", "8p", 0.1396, 0.3616, 0.8963], ["O", "8p", 0.1429, 0.3633, 0.6024], ["F", "2g", 0, 0, 0.2515], ["F", "2h", 0.5, 0.5, 0.2567]], "relaxed_in": "r²SCAN", "starting_structure": "a calculated one from the Materials Project"}, "ground_state": {"method": "r²SCAN", "program": "dft", "energy_above_hull_meV_per_atom": 0, "magnetic_order": "none"}, "notes_on_the_results": {"notes": ["The conductivity would be 14% higher without four-phonon scattering, and unchanged in the relaxation-time approximation.", "Our own correction for the longest sound waves, which phono3py's mesh samples poorly, gives 13% of the conductivity.", "The grains' walls are taken to scatter every phonon. The conductivity in grains includes 0.50 W/(m K) of tunnelling, which was calculated again with the walls' scattering added to the modes' widths. The values by axis within one grain include tunnelling.", "Tunnelling isn't calculated again for the mean values without four-phonon scattering and with one isotope of each element, but is held at 0.50 W/(m K).", "By the fitted force constants, the lowest optical mode at Γ is 69 cm⁻¹, moving the atoms mostly perpendicular to c, with 90% of its kinetic energy on Sr (81% on Sr1); and the lowest mode of the waves that double the cell, at Z, is 50 cm⁻¹, moving the atoms mostly perpendicular to c, with 46% of its kinetic energy on Sr (35% on Sr2 and 11% on Sr1), 35% on Ba (18% on Ba1 and 15% on Ba3) and 11% on O. A mode can be low because its atoms are heavy, so these shares needn't show which atom is held most loosely.", "A separate calculation of its harmonic spectrum, by frozen waves, found no imaginary mode at its own wavevectors."]}, "run_times": {"this_property": ["Drawing of randomly displaced supercells: 3 s on 4 vCPUs (AMD EPYC).", "r²SCAN single point, 44 runs: from 11 s (108 atoms, 2 k-points) to 89 s (180 atoms, 6 k-points) on 16 vCPUs (AMD EPYC), summing to 18 min.", "r²SCAN DFPT permittivity and Born charges with their ground state (36 atoms, 16 k-points, further k-points of its own for the field's response): 29 s on 16 vCPUs (AMD EPYC).", "phono3py and FourPhonon, phonon Boltzmann transport with three-phonon scattering and randomly sampled four-phonon processes, after a fit of force constants to given forces (36 atoms, 147 three-phonon q-points): 5.3 min on 16 vCPUs (AMD EPYC).", "Together these used 6.4 vCPU-hours."]}}